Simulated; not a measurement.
{"series": "Core levels after adsorption of water and the alcohols, ROH, on bare In₀.₅Ga₀.₅As(110)", "what_changes": "the group R", "about": "These values are gathered from the members' own records, and the series may have further members that aren't given here. A pair of members is compared in the methods that have both. The methods disagree on it if two put it in opposite orders, each by more than any stated margin, and it's otherwise too close to tell if one is within that margin. Signs are counted likewise. A percentage is null where the mean size is within the margin. Agreement between methods doesn't show that they're right.", "quantities": [{"quantity": "O 1s binding energy from the clean face's vacuum level, in eV", "methods_and_checks": ["Plane-wave PAW DFT in VASP 6.6.1, as the difference of total energies with and without a core hole, corrected on a surface for the hole's periodic images. Each functional takes the same structure, which r²SCAN+rVV10 in our DFT code relaxed, mostly from a learned potential's proposal. Each element's binding energies are tied to one measured line, so the functionals' agreement on their size shows little, and it's their changes between members that test them. The runs have a frozen core, and on our test molecules r²SCAN's 2p shifts of Al, Si, P and S were on average 6 to 7% larger than all-electron PySCF's, by up to 0.6 eV, and some metals' were off by as large a share or more. A small shift whose initial- and final-state parts nearly cancel can be off by a larger one. A member with unlike atoms of an element gives the sort that its note names. Unless the quantity names an element, that atom can be of another element from one member to the next, as the one that binds comes first. Outside metals each face has its own zero, its vacuum level, so a change of binding energy between faces includes that of their potentials, and spectra wouldn't show it as it stands. Members can differ in their site and coverage, and their own records have the known errors."], "members": [{"member": "H2O", "note": "1s of O in H2O, bonded to 2 H, and to Ga of the surface; its sort is unchecked against measurements", "r²SCAN": 538.5, "HSE06": 538.49, "PBEsol": 538.32}, {"member": "MeOH", "note": "1s of O in MeOH, bonded to H and C, and to Ga of the surface; its sort is unchecked against measurements", "r²SCAN": 538.36, "HSE06": 538.35, "PBEsol": 538.3}, {"member": "iPrOH", "note": "1s of O in iPrOH, bonded to H and C, and to Ga of the surface; its sort is unchecked against measurements", "r²SCAN": 538.07, "HSE06": 538.07, "PBEsol": 538.03}], "agreement": {"margin": 0.1, "all methods": {"on_each_member's_sign": {"agree": 3, "disagree": 0}, "on_each_pair's_order": {"agree": 2, "disagree": 0, "too_close_to_tell": 1}}, "HSE06 against r²SCAN": {"on_each_member's_sign": {"agree": 3, "disagree": 0}, "on_each_pair's_order": {"agree": 3, "disagree": 0}, "mean_difference": -0.00667, "mean_absolute_difference_as_percent_of_the_mean_size": 0.0, "mean_absolute_difference_in_changes_between_members_as_percent_of_their_mean_size": 2.3}, "PBEsol against r²SCAN": {"on_each_member's_sign": {"agree": 3, "disagree": 0}, "on_each_pair's_order": {"agree": 2, "disagree": 0, "too_close_to_tell": 1}, "mean_difference": -0.0933, "mean_absolute_difference_as_percent_of_the_mean_size": 0.0, "mean_absolute_difference_in_changes_between_members_as_percent_of_their_mean_size": 32.6}}}, {"quantity": "shift of the named atom's line from the free molecule's, in eV", "methods_and_checks": ["Plane-wave PAW DFT in VASP 6.6.1, as the difference of total energies with and without a core hole, corrected on a surface for the hole's periodic images. Each functional takes the same structure, which r²SCAN+rVV10 in our DFT code relaxed, mostly from a learned potential's proposal. Each element's binding energies are tied to one measured line, so the functionals' agreement on their size shows little, and it's their changes between members that test them. The runs have a frozen core, and on our test molecules r²SCAN's 2p shifts of Al, Si, P and S were on average 6 to 7% larger than all-electron PySCF's, by up to 0.6 eV, and some metals' were off by as large a share or more. A small shift whose initial- and final-state parts nearly cancel can be off by a larger one. A member with unlike atoms of an element gives the sort that its note names. Unless the quantity names an element, that atom can be of another element from one member to the next, as the one that binds comes first. Outside metals each face has its own zero, its vacuum level, so a change of binding energy between faces includes that of their potentials, and spectra wouldn't show it as it stands. Members can differ in their site and coverage, and their own records have the known errors."], "members": [{"member": "H2O", "note": "1s of O in H2O, bonded to 2 H, and to Ga of the surface; counted from free H2O's O bonded to 2 H; its sort is unchecked against measurements", "r²SCAN": -1.4, "HSE06": -1.41, "PBEsol": -1.58}, {"member": "MeOH", "note": "1s of O in MeOH, bonded to H and C, and to Ga of the surface; counted from free MeOH's O bonded to H and C; its sort is unchecked against measurements", "r²SCAN": -0.75, "HSE06": -0.75, "PBEsol": -0.87}, {"member": "iPrOH", "note": "1s of O in iPrOH, bonded to H and C, and to Ga of the surface; counted from free iPrOH's O bonded to H and C; its sort is unchecked against measurements", "r²SCAN": -0.42, "HSE06": -0.43, "PBEsol": -0.54}], "agreement": {"margin": 0.1, "all methods": {"on_each_member's_sign": {"agree": 3, "disagree": 0}, "on_each_pair's_order": {"agree": 3, "disagree": 0}}, "HSE06 against r²SCAN": {"on_each_member's_sign": {"agree": 3, "disagree": 0}, "on_each_pair's_order": {"agree": 3, "disagree": 0}, "mean_difference": -0.00667, "mean_absolute_difference_as_percent_of_the_mean_size": 0.8, "mean_absolute_difference_in_changes_between_members_as_percent_of_their_mean_size": 1.0}, "PBEsol against r²SCAN": {"on_each_member's_sign": {"agree": 3, "disagree": 0}, "on_each_pair's_order": {"agree": 3, "disagree": 0}, "mean_difference": -0.14, "mean_absolute_difference_as_percent_of_the_mean_size": 16.3, "mean_absolute_difference_in_changes_between_members_as_percent_of_their_mean_size": 6.1}}}, {"quantity": "shift from the substrate's own line, of a surface atom that the species has changed, in eV", "methods_and_checks": ["Plane-wave PAW DFT in VASP 6.6.1, as the difference of total energies with and without a core hole, corrected on a surface for the hole's periodic images. Each functional takes the same structure, which r²SCAN+rVV10 in our DFT code relaxed, mostly from a learned potential's proposal. Each element's binding energies are tied to one measured line, so the functionals' agreement on their size shows little, and it's their changes between members that test them. The runs have a frozen core, and on our test molecules r²SCAN's 2p shifts of Al, Si, P and S were on average 6 to 7% larger than all-electron PySCF's, by up to 0.6 eV, and some metals' were off by as large a share or more. A small shift whose initial- and final-state parts nearly cancel can be off by a larger one. A member with unlike atoms of an element gives the sort that its note names. Unless the quantity names an element, that atom can be of another element from one member to the next, as the one that binds comes first. Outside metals each face has its own zero, its vacuum level, so a change of binding energy between faces includes that of their potentials, and spectra wouldn't show it as it stands. Members can differ in their site and coverage, and their own records have the known errors."], "members": [{"member": "H2O", "note": "2p3/2 of surface Ga bonded to 3 As, and to O of the species; its sort is unchecked against measurements", "r²SCAN": 0.17, "HSE06": 0.18, "PBEsol": 0.16}, {"member": "MeOH", "note": "2p3/2 of surface Ga bonded to 3 As, and to O of the species; its sort is unchecked against measurements", "r²SCAN": 0.14, "HSE06": 0.15, "PBEsol": 0.13}, {"member": "iPrOH", "note": "2p3/2 of surface Ga bonded to 3 As, and to O of the species; its sort is unchecked against measurements", "r²SCAN": 0.11, "HSE06": 0.12, "PBEsol": 0.1}], "agreement": {"margin": 0.1, "all methods": {"on_each_member's_sign": {"agree": 2, "disagree": 0, "too_close_to_tell": 1}, "on_each_pair's_order": {"agree": 0, "disagree": 0, "too_close_to_tell": 3}}, "HSE06 against r²SCAN": {"on_each_member's_sign": {"agree": 3, "disagree": 0}, "on_each_pair's_order": {"agree": 0, "disagree": 0, "too_close_to_tell": 3}, "mean_difference": 0.01, "mean_absolute_difference_as_percent_of_the_mean_size": 7.1, "mean_absolute_difference_in_changes_between_members_as_percent_of_their_mean_size": null}, "PBEsol against r²SCAN": {"on_each_member's_sign": {"agree": 2, "disagree": 0, "too_close_to_tell": 1}, "on_each_pair's_order": {"agree": 0, "disagree": 0, "too_close_to_tell": 3}, "mean_difference": -0.01, "mean_absolute_difference_as_percent_of_the_mean_size": 7.1, "mean_absolute_difference_in_changes_between_members_as_percent_of_their_mean_size": null}}}, {"quantity": "C 1s binding energy from the clean face's vacuum level, in eV", "methods_and_checks": ["Plane-wave PAW DFT in VASP 6.6.1, as the difference of total energies with and without a core hole, corrected on a surface for the hole's periodic images. Each functional takes the same structure, which r²SCAN+rVV10 in our DFT code relaxed, mostly from a learned potential's proposal. Each element's binding energies are tied to one measured line, so the functionals' agreement on their size shows little, and it's their changes between members that test them. The runs have a frozen core, and on our test molecules r²SCAN's 2p shifts of Al, Si, P and S were on average 6 to 7% larger than all-electron PySCF's, by up to 0.6 eV, and some metals' were off by as large a share or more. A small shift whose initial- and final-state parts nearly cancel can be off by a larger one. A member with unlike atoms of an element gives the sort that its note names. Unless the quantity names an element, that atom can be of another element from one member to the next, as the one that binds comes first. Outside metals each face has its own zero, its vacuum level, so a change of binding energy between faces includes that of their potentials, and spectra wouldn't show it as it stands. Members can differ in their site and coverage, and their own records have the known errors."], "members": [{"member": "MeOH", "note": "1s of C in MeOH, bonded to 3 H and O; its own record has a doubt; its sort is unchecked against measurements. Its energy was slow to settle, probably as electrons drifted into a level that the hole pulls down, so every functional's value may include some or all of that transfer.", "HSE06": 291.69, "PBEsol": 291.5}, {"member": "iPrOH", "note": "1s of C in iPrOH, bonded to H, O and 2 C; its sort is unchecked against measurements", "r²SCAN": 291.86, "HSE06": 291.93, "PBEsol": 291.8}]}]}